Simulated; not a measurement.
{"formula": "Sr2Au3Sn5", "space_group": "Ibam", "property": "Bader charges", "method": {"name": "r²SCAN, with Bader's analysis of the density", "program": "our DFT code", "known_error": "In our tests on over 100 crystals, our DFT code's and VASP's mean charges of an element differed by 0.01 e in the median, and by about 0.3 e at most, in perchlorates, where our DFT code's match a calculation with all the electrons."}, "notes": ["Sites are numbered by element in the order of the structure's list, and are given only where an element's atoms differ by 0.05 e or more.", "A Bader charge is not an oxidation state: in a salt it's usually smaller, and in an alloy it also counts how the atoms share the space.", "Our own script averages the atoms' charges, and gives any maximum of the density on a bond between two like atoms of a non-metal or metalloid to those atoms.", "Electrons between the atoms, as in an electride, count as an atom's unless the density has a maximum there.", "The values leave out spin–orbit coupling.", "The remaining notes are on the crystal's structure and ground state.", "r²SCAN puts grey tin, the reference for Sn, about 0.1 eV per atom too far below white tin, the metal (against the real difference in Mehl et al., arXiv:2010.07168). So a metal's formation energy can be about 0.1 eV too high for each Sn atom, as our fit to measured intermetallics also finds, with a wide scatter. That changes its energy above the hull only where elemental Sn is a competing phase."], "values": {"mean_charges_e": {"Sr": 1.45, "Au": -1.08, "Sn": 0.06}, "charges_of_unlike_sites_e": {"Au1": -0.91, "Au2": -1.16, "Sn1": 0.21, "Sn2": 0.02, "Sn3": 0.03}, "mean_basin_volumes_Å3": {"Sr": 21.0, "Au": 29.2, "Sn": 26.7}}, "structure": {"cell": {"a": 11.642, "b": 13.372, "c": 6.754}, "sites": [["Sr", "8j", 0.2478, 0.1264, 0], ["Au", "4a", 0, 0, 0.25], ["Au", "8j", 0.1336, 0.3726, 0], ["Sn", "4b", 0.5, 0, 0.25], ["Sn", "8g", 0, 0.2522, 0.25], ["Sn", "8j", 0.1382, 0.8866, 0]], "relaxed_in": "r²SCAN", "starting_structure": "a calculated one from the Alexandria database"}, "ground_state": {"method": "r²SCAN", "program": "our DFT code", "energy_above_hull_meV_per_atom": 19, "magnetic_order": "none"}, "run_times": {"this_property": ["Our DFT code, r²SCAN single point with Bader charges (20 atoms, 192 k-points): 21 s on 16 vCPUs (AMD EPYC)."]}}